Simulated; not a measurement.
{"material": "amorphous Ca₀.₉Sc₀.₁O₁.₀₅ on Si", "family": "amorphous insulators on silicon, germanium and other cubic channels", "design": {"channel": "Si", "host": "Ca", "guest": "Sc", "share": 0.1, "nitrogen": 0}, "what": "one periodic stack of amorphous Ca₀.₉Sc₀.₁O₁.₀₅ and Si(001), with two interfaces", "formula": "Ca54Sc6O79Si88", "method": "A stack is periodic, with two abrupt interfaces on Si(001), and has no native oxide, interlayer, hydrogen or fixed charge. The insulator has just enough extra anions to take the electrons of the faces' cut bonds. The insulator was melted and quenched between the faces by the learned potential PET-MAD, with every mass set to 25 u, under restraints that keep the channel whole, its back bonds free of anions, the anions apart and the film unpolarised. Then r²SCAN relaxed it for up to about eight steps at one k-point, with the channel's inner planes held, and lined up the two sides by the potentials at their atoms. The insulator's edges are medians over 6 cells of the glass alone, which PET-MAD quenched and r²SCAN relaxed. They are from PBE0 with 1/ε∞ of exact exchange, in one snapshot of PET-MAD's zero-point and 300 K vibrations. The channel's edges are HSE06's at r²SCAN's lattice, with the valence edge raised as spin–orbit coupling raises r²SCAN's. The code is our DFT code, but for the channel's lattice and spin–orbit shift and the glass's ε∞, which are VASP's.", "check_against_measurements": {"summary": "This method failed its check, against internal photoemission from one group on 12 channels and photoemission from seven groups on silicon. Between channels, a change in the insulator's conduction edge over the channel's valence edge was 0.68 eV off (root mean square), where 0.5 was allowed and predicting no change gives 0.70. A change of insulator was 0.69 eV off for electrons, against 0.64, and 0.87 for holes, against 0.92. Without silica, both were about twice as far off as predicting no change. Against internal photoemission, the conduction edges of insulators other than silica lay 0.5 eV too low on silicon, on average, and 0.5 eV too high on germanium. Barriers for holes were 0.7 eV too high on average, and Al₂O₃'s and HfO₂'s on silicon 0.9 to 2.3 eV too high. Nine of the alloy channels weren't compared, SiGe among them. The channel's gap, which the barrier for electrons subtracts, is unchecked, as are the density, the permittivity and the bonds.", "properties": {}}, "caveats": ["The potential feels no long-range field, and it sets where the ions near the interface end up, and so the interface's dipole. Melting eight pairs again in r²SCAN moved their mean barriers by up to 0.7 eV, and the standard errors leave that out.", "A stack has a gap if r²SCAN gives it over 0.3 eV at its one k-point. The others are averaged in, and the mean is unsound if they are the majority.", "By our own rule, a cell is partly crystallised if its cations' strongest Bragg peak is over half a perfect crystal's. Glassy ones have 0.15 to 0.4 of it, and some lie between.", "The hybrid's gaps of these glasses can miss those of real films by about 2 eV either way. Silica's is 9.9 eV against a measured 8.9 (Afanas'ev and Stesmans, 2000)."], "this_stack": {"electron_barrier_ev": 1.51, "hole_barrier_ev": 2.344, "r2scan_gap_at_one_k_point_ev": 1.105}, "mean_of_all_stacks": {"electron_barrier_ev": 1.365, "hole_barrier_ev": 2.49, "percent_with_a_gap": 90.0}, "partly_crystallised": false, "strongest_bragg_peak_of_the_cations": 0.213, "mean_atom_of_the_channel_faces": {"bonds_to_insulator_anions": 2.0, "bonds_to_insulator_cations": 0.0, "bonds_along_the_face": 0.0, "share_with_under_four_bonds": 0.0}, "largest_force_left_ev_angstrom": 0.041, "quench_ps": 14.1, "structure_from_learned_potential": {"lattice_angstrom": [[10.88, 0.0, 0.0], [0.0, 10.88, 0.0], [0.0, 0.0, 35.035]], "sites_fractional": [["Si", 0.0272, 0.0192, 0.3886], ["Si", 0.2371, 0.2216, 0.39], ["Si", 0.9863, 0.4737, 0.3872], ["Si", 0.269, 0.7742, 0.388], ["Si", 0.4799, 0.9754, 0.3901], ["Si", 0.7781, 0.27, 0.3919], ["Si", 0.5203, 0.5168, 0.3913], ["Si", 0.727, 0.7229, 0.3892], ["Si", 0.131, 0.3679, 0.3503], ["Si", 0.3775, 0.1191, 0.3499], ["Si", 0.129, 0.8779, 0.3483], ["Si", 0.3759, 0.6232, 0.3517], ["Si", 0.6291, 0.3738, 0.3523], ["Si", 0.878, 0.1252, 0.3509], ["Si", 0.6243, 0.8707, 0.3505], ["Si", 0.8746, 0.6199, 0.3503], ["Si", 0.0008, 0.2495, 0.3107], ["Si", 0.2518, 0.0015, 0.3094], ["Si", 0.9994, 0.7494, 0.3115], ["Si", 0.2509, 0.4999, 0.3118], ["Si", 0.502, 0.2501, 0.3122], ["Si", 0.7499, 0.9998, 0.312], ["Si", 0.4986, 0.7478, 0.311], ["Si", 0.7489, 0.4981, 0.3108], ["Si", 0.125, 0.125, 0.2717], ["Si", 0.375, 0.375, 0.2717], ["Si", 0.125, 0.625, 0.2717], ["Si", 0.375, 0.875, 0.2717], ["Si", 0.625, 0.125, 0.2717], ["Si", 0.875, 0.375, 0.2717], ["Si", 0.625, 0.625, 0.2717], ["Si", 0.875, 0.875, 0.2717], ["Si", 0.0, 0.0, 0.2329], ["Si", 0.25, 0.25, 0.2329], ["Si", 0.0, 0.5, 0.2329], ["Si", 0.25, 0.75, 0.2329], ["Si", 0.5, 0.0, 0.2329], ["Si", 0.75, 0.25, 0.2329], ["Si", 0.5, 0.5, 0.2329], ["Si", 0.75, 0.75, 0.2329], ["Si", 0.125, 0.375, 0.1941], ["Si", 0.375, 0.125, 0.1941], ["Si", 0.125, 0.875, 0.1941], ["Si", 0.375, 0.625, 0.1941], ["Si", 0.625, 0.375, 0.1941], ["Si", 0.875, 0.125, 0.1941], ["Si", 0.625, 0.875, 0.1941], ["Si", 0.875, 0.625, 0.1941], ["Si", 0.0, 0.25, 0.1553], ["Si", 0.25, 0.0, 0.1553], ["Si", 0.0, 0.75, 0.1553], ["Si", 0.25, 0.5, 0.1553], ["Si", 0.5, 0.25, 0.1553], ["Si", 0.75, 0.0, 0.1553], ["Si", 0.5, 0.75, 0.1553], ["Si", 0.75, 0.5, 0.1553], ["Si", 0.125, 0.125, 0.1165], ["Si", 0.375, 0.375, 0.1165], ["Si", 0.125, 0.625, 0.1165], ["Si", 0.375, 0.875, 0.1165], ["Si", 0.625, 0.125, 0.1165], ["Si", 0.875, 0.375, 0.1165], ["Si", 0.625, 0.625, 0.1165], ["Si", 0.875, 0.875, 0.1165], ["Si", 0.0056, 0.9968, 0.0771], ["Si", 0.2531, 0.2476, 0.0787], ["Si", 0.0002, 0.5007, 0.077], ["Si", 0.2513, 0.7497, 0.0759], ["Si", 0.5, 0.001, 0.0759], ["Si", 0.7495, 0.2513, 0.0772], ["Si", 0.5019, 0.4996, 0.0778], ["Si", 0.7455, 0.7558, 0.0779], ["Si", 0.134, 0.3743, 0.04], ["Si", 0.3739, 0.1277, 0.0373], ["Si", 0.1346, 0.8781, 0.0351], ["Si", 0.3838, 0.6274, 0.0382], ["Si", 0.6256, 0.3762, 0.0375], ["Si", 0.8799, 0.1275, 0.0402], ["Si", 0.6268, 0.8804, 0.0355], ["Si", 0.874, 0.6344, 0.0402], ["Si", 0.0266, 0.2295, 0.0021], ["Si", 0.2367, 0.0263, 0.9943], ["Si", 0.9789, 0.779, 0.0002], ["Si", 0.2812, 0.4807, 0.0013], ["Si", 0.4803, 0.2689, 0.998], ["Si", 0.7781, 0.9908, 0.9988], ["Si", 0.5212, 0.7339, 0.9964], ["Si", 0.7308, 0.5286, 0.0013], ["O", 0.0329, 0.6944, 0.8415], ["Ca", 0.3611, 0.8639, 0.7081], ["O", 0.1776, 0.2194, 0.7748], ["O", 0.3013, 0.0033, 0.9536], ["O", 0.9697, 0.2935, 0.9643], ["O", 0.971, 0.9597, 0.4269], ["O", 0.9351, 0.0667, 0.8484], ["Ca", 0.5628, 0.9854, 0.5104], ["O", 0.4862, 0.9468, 0.8859], ["O", 0.2269, 0.7468, 0.5546], ["Ca", 0.7529, 0.5137, 0.8963], ["Ca", 0.5587, 0.5486, 0.8255], ["Ca", 0.7754, 0.7391, 0.4989], ["Sc", 0.16, 0.5352, 0.8559], ["O", 0.4405, 0.9911, 0.7652], ["O", 0.1668, 0.3783, 0.4947], ["Ca", 0.5865, 0.8287, 0.7615], ["Ca", 0.2536, 0.4858, 0.4453], ["O", 0.7424, 0.0514, 0.9579], ["O", 0.042, 0.3641, 0.8429], ["Ca", 0.8685, 0.3996, 0.668], ["Ca", 0.5118, 0.2477, 0.4385], ["Ca", 0.7638, 0.21, 0.5952], ["Ca", 0.9698, 0.4019, 0.476], ["Sc", 0.0105, 0.3392, 0.8996], ["O", 0.1833, 0.8468, 0.7443], ["O", 0.9083, 0.8652, 0.7932], ["Ca", 0.1894, 0.3332, 0.6679], ["O", 0.9429, 0.0302, 0.7034], ["Ca", 0.56, 0.001, 0.6211], ["O", 0.8868, 0.3696, 0.4039], ["O", 0.0343, 0.381, 0.7068], ["O", 0.0278, 0.5048, 0.5591], ["O", 0.0429, 0.5279, 0.4263], ["O", 0.7816, 0.7768, 0.4285], ["O", 0.0, 0.7787, 0.4952], ["Ca", 0.2283, 0.7926, 0.4892], ["Ca", 0.0215, 0.1891, 0.7306], ["Ca", 0.3824, 0.5146, 0.7382], ["O", 0.2781, 0.2651, 0.5659], ["Ca", 0.6082, 0.7768, 0.8824], ["Ca", 0.7318, 0.0331, 0.6935], ["Ca", 0.3159, 0.2381, 0.9067], ["O", 0.9875, 0.9283, 0.5815], ["O", 0.8093, 0.67, 0.5627], ["Ca", 0.1887, 0.9447, 0.5667], ["Ca", 0.3292, 0.3395, 0.8134], ["Ca", 0.6779, 0.3211, 0.7676], ["O", 0.8849, 0.8904, 0.9878], ["Ca", 0.5006, 0.331, 0.5592], ["Ca", 0.8256, 0.6814, 0.8198], ["O", 0.7454, 0.8355, 0.7198], ["Ca", 0.9628, 0.0566, 0.9171], ["O", 0.6628, 0.1629, 0.8099], ["O", 0.6238, 0.7459, 0.8177], ["O", 0.3791, 0.984, 0.5876], ["O", 0.0487, 0.8848, 0.8985], ["Ca", 0.5173, 0.5894, 0.4955], ["Ca", 0.2724, 0.8919, 0.8903], ["Ca", 0.5548, 0.3613, 0.6639], ["Ca", 0.5145, 0.9946, 0.9459], ["O", 0.3779, 0.3737, 0.9851], ["O", 0.2161, 0.5255, 0.7967], ["O", 0.669, 0.0692, 0.5585], ["O", 0.3012, 0.266, 0.429], ["O", 0.4904, 0.4136, 0.7805], ["Ca", 0.1243, 0.1629, 0.8387], ["O", 0.2224, 0.5365, 0.9635], ["Ca", 0.0159, 0.716, 0.559], ["O", 0.4751, 0.4626, 0.4317], ["O", 0.5666, 0.7809, 0.5166], ["Sc", 0.0094, 0.8965, 0.8407], ["Ca", 0.7539, 0.9921, 0.4285], ["O", 0.6525, 0.24, 0.7077], ["Ca", 0.4672, 0.154, 0.7189], ["O", 0.5058, 0.2179, 0.5005], ["O", 0.5009, 0.2243, 0.618], ["Ca", 0.2452, 0.0199, 0.7759], ["Ca", 0.9591, 0.851, 0.7314], ["Ca", 0.9841, 0.9825, 0.496], ["O", 0.3366, 0.1673, 0.8474], ["O", 0.6981, 0.3968, 0.5727], ["O", 0.8309, 0.3044, 0.8991], ["O", 0.6918, 0.5211, 0.6587], ["O", 0.7908, 0.476, 0.9626], ["O", 0.8145, 0.7142, 0.8861], ["Ca", 0.8252, 0.2858, 0.8361], ["Ca", 0.499, 0.0574, 0.8306], ["O", 0.01, 0.7098, 0.9611], ["Ca", 0.2755, 0.2024, 0.499], ["O", 0.7287, 0.2151, 0.4321], ["O", 0.7707, 0.9875, 0.4895], ["O", 0.8037, 0.5286, 0.4935], ["O", 0.5298, 0.2126, 0.958], ["Ca", 0.7785, 0.896, 0.5833], ["O", 0.5618, 0.5761, 0.8887], ["O", 0.753, 0.479, 0.825], ["Sc", 0.3351, 0.1526, 0.6073], ["O", 0.1887, 0.0097, 0.5064], ["O", 0.2908, 0.4228, 0.877], ["O", 0.6259, 0.6277, 0.9889], ["O", 0.0268, 0.5234, 0.9053], ["O", 0.6216, 0.6237, 0.4016], ["O", 0.3755, 0.873, 0.4018], ["O", 0.1151, 0.1908, 0.9028], ["Ca", 0.7304, 0.1917, 0.5064], ["O", 0.3732, 0.3614, 0.6946], ["O", 0.4627, 0.5421, 0.5595], ["O", 0.4721, 0.7, 0.7223], ["Sc", 0.8412, 0.4821, 0.5461], ["O", 0.8898, 0.249, 0.7743], ["O", 0.7729, 0.035, 0.6325], ["O", 0.1171, 0.1185, 0.9868], ["O", 0.1944, 0.1434, 0.6438], ["Ca", 0.6342, 0.7201, 0.678], ["Ca", 0.0526, 0.3983, 0.7771], ["Ca", 0.2073, 0.7382, 0.802], ["O", 0.539, 0.031, 0.4286], ["Ca", 0.9923, 0.7372, 0.4335], ["Ca", 0.8238, 0.0556, 0.7928], ["Ca", 0.0616, 0.3049, 0.5664], ["O", 0.1988, 0.7309, 0.4257], ["O", 0.1815, 0.936, 0.8294], ["Ca", 0.6451, 0.5891, 0.5964], ["Ca", 0.9856, 0.0651, 0.6384], ["Sc", 0.9877, 0.7105, 0.9014], ["O", 0.5089, 0.99, 0.684], ["Ca", 0.7484, 0.2649, 0.955], ["Ca", 0.4366, 0.7617, 0.5696], ["O", 0.478, 0.7828, 0.9554], ["O", 0.1265, 0.125, 0.4014], ["O", 0.2671, 0.6872, 0.8711], ["O", 0.9459, 0.2729, 0.6235], ["Ca", 0.2469, 0.525, 0.5403], ["O", 0.596, 0.7868, 0.6155], ["Ca", 0.0148, 0.5085, 0.9698], ["O", 0.3229, 0.6105, 0.4884], ["O", 0.8966, 0.2871, 0.5277], ["Ca", 0.3754, 0.5788, 0.9144]]}, "structure_after_r2scan": {"lattice_angstrom": [[10.88, 0.0, 0.0], [0.0, 10.88, 0.0], [0.0, 0.0, 35.035]], "sites_fractional": [["Si", 0.0235, 0.0199, 0.3883], ["Si", 0.2337, 0.2215, 0.3892], ["Si", 0.984, 0.4752, 0.3848], ["Si", 0.2649, 0.7765, 0.3885], ["Si", 0.4773, 0.9755, 0.3893], ["Si", 0.775, 0.2707, 0.3904], ["Si", 0.5175, 0.5181, 0.391], ["Si", 0.7242, 0.7239, 0.389], ["Si", 0.1296, 0.3679, 0.3493], ["Si", 0.3746, 0.119, 0.3495], ["Si", 0.1268, 0.879, 0.3483], ["Si", 0.3721, 0.624, 0.3522], ["Si", 0.6258, 0.3748, 0.3519], ["Si", 0.8758, 0.1251, 0.3504], ["Si", 0.6225, 0.8708, 0.3501], ["Si", 0.8717, 0.6221, 0.3497], ["Si", 0.9999, 0.2485, 0.3103], ["Si", 0.2504, 0.0006, 0.3091], ["Si", 0.999, 0.7498, 0.3112], ["Si", 0.2506, 0.4999, 0.3114], ["Si", 0.5004, 0.2493, 0.3119], ["Si", 0.749, 0.9988, 0.3116], ["Si", 0.4968, 0.7467, 0.311], ["Si", 0.7475, 0.4979, 0.3105], ["Si", 0.125, 0.125, 0.2717], ["Si", 0.375, 0.375, 0.2717], ["Si", 0.125, 0.625, 0.2717], ["Si", 0.375, 0.875, 0.2717], ["Si", 0.625, 0.125, 0.2717], ["Si", 0.875, 0.375, 0.2717], ["Si", 0.625, 0.625, 0.2717], ["Si", 0.875, 0.875, 0.2717], ["Si", 0.0, 0.0, 0.2329], ["Si", 0.25, 0.25, 0.2329], ["Si", 0.0, 0.5, 0.2329], ["Si", 0.25, 0.75, 0.2329], ["Si", 0.5, 0.0, 0.2329], ["Si", 0.75, 0.25, 0.2329], ["Si", 0.5, 0.5, 0.2329], ["Si", 0.75, 0.75, 0.2329], ["Si", 0.125, 0.375, 0.1941], ["Si", 0.375, 0.125, 0.1941], ["Si", 0.125, 0.875, 0.1941], ["Si", 0.375, 0.625, 0.1941], ["Si", 0.625, 0.375, 0.1941], ["Si", 0.875, 0.125, 0.1941], ["Si", 0.625, 0.875, 0.1941], ["Si", 0.875, 0.625, 0.1941], ["Si", 0.0, 0.25, 0.1553], ["Si", 0.25, 0.0, 0.1553], ["Si", 0.0, 0.75, 0.1553], ["Si", 0.25, 0.5, 0.1553], ["Si", 0.5, 0.25, 0.1553], ["Si", 0.75, 0.0, 0.1553], ["Si", 0.5, 0.75, 0.1553], ["Si", 0.75, 0.5, 0.1553], ["Si", 0.125, 0.125, 0.1165], ["Si", 0.375, 0.375, 0.1165], ["Si", 0.125, 0.625, 0.1165], ["Si", 0.375, 0.875, 0.1165], ["Si", 0.625, 0.125, 0.1165], ["Si", 0.875, 0.375, 0.1165], ["Si", 0.625, 0.625, 0.1165], ["Si", 0.875, 0.875, 0.1165], ["Si", 0.0042, 0.9968, 0.0767], ["Si", 0.2521, 0.2472, 0.0788], ["Si", 0.999, 0.5017, 0.0775], ["Si", 0.2501, 0.7507, 0.0757], ["Si", 0.4998, 0.0008, 0.0763], ["Si", 0.7488, 0.2513, 0.0772], ["Si", 0.4992, 0.5017, 0.0778], ["Si", 0.7458, 0.7549, 0.078], ["Si", 0.1297, 0.3743, 0.041], ["Si", 0.3726, 0.1252, 0.0377], ["Si", 0.1308, 0.8769, 0.0342], ["Si", 0.3804, 0.6281, 0.0375], ["Si", 0.6216, 0.3756, 0.0383], ["Si", 0.8764, 0.1258, 0.0396], ["Si", 0.625, 0.8783, 0.0363], ["Si", 0.872, 0.6317, 0.0401], ["Si", 0.0234, 0.2311, 0.0025], ["Si", 0.2337, 0.0277, 0.9945], ["Si", 0.9746, 0.7757, 0.9995], ["Si", 0.2753, 0.4785, 0.0023], ["Si", 0.4757, 0.2685, 0.9989], ["Si", 0.7731, 0.9862, 0.9988], ["Si", 0.5215, 0.7338, 0.9966], ["Si", 0.7263, 0.5261, 0.0018], ["O", 0.0043, 0.6804, 0.8411], ["Ca", 0.333, 0.8418, 0.7091], ["O", 0.1387, 0.2052, 0.7722], ["O", 0.2916, 0.0066, 0.9524], ["O", 0.9657, 0.2938, 0.9645], ["O", 0.9657, 0.9605, 0.4266], ["O", 0.9037, 0.0518, 0.8463], ["Ca", 0.555, 0.9867, 0.5091], ["O", 0.4582, 0.9355, 0.8848], ["O", 0.211, 0.7459, 0.5562], ["Ca", 0.7265, 0.4997, 0.8979], ["Ca", 0.5298, 0.5322, 0.8273], ["Ca", 0.7708, 0.7307, 0.4984], ["Sc", 0.1296, 0.522, 0.8558], ["O", 0.4052, 0.9683, 0.7644], ["O", 0.1594, 0.3822, 0.4909], ["Ca", 0.5589, 0.8058, 0.7616], ["Ca", 0.2467, 0.49, 0.4435], ["O", 0.734, 0.0436, 0.9575], ["O", 0.0145, 0.3515, 0.8427], ["Ca", 0.8656, 0.42, 0.6576], ["Ca", 0.5093, 0.2482, 0.4381], ["Ca", 0.7133, 0.2013, 0.6018], ["Ca", 0.9646, 0.3892, 0.4704], ["Sc", 0.9901, 0.3266, 0.9006], ["O", 0.1515, 0.8264, 0.743], ["O", 0.8747, 0.8495, 0.7921], ["Ca", 0.1682, 0.3205, 0.6685], ["O", 0.9133, 0.019, 0.7045], ["Ca", 0.5307, 0.98, 0.6212], ["O", 0.8851, 0.3701, 0.4014], ["O", 0.0085, 0.3813, 0.7038], ["O", 0.019, 0.4926, 0.5682], ["O", 0.0415, 0.529, 0.4238], ["O", 0.7774, 0.7783, 0.4286], ["O", 0.9904, 0.7808, 0.4964], ["Ca", 0.2116, 0.7944, 0.4913], ["Ca", 0.9737, 0.1914, 0.7283], ["Ca", 0.3498, 0.4972, 0.7395], ["O", 0.2734, 0.279, 0.5617], ["Ca", 0.5776, 0.7619, 0.8848], ["Ca", 0.6994, 0.0151, 0.6942], ["Ca", 0.2833, 0.2132, 0.9059], ["O", 0.968, 0.9115, 0.5871], ["O", 0.7975, 0.6583, 0.5614], ["Ca", 0.1683, 0.9432, 0.5699], ["Ca", 0.2961, 0.325, 0.8135], ["Ca", 0.6438, 0.3025, 0.7685], ["O", 0.8806, 0.8871, 0.9871], ["Ca", 0.4876, 0.3322, 0.5549], ["Ca", 0.7948, 0.6661, 0.8213], ["O", 0.7151, 0.8159, 0.7184], ["Ca", 0.9228, 0.0429, 0.913], ["O", 0.6319, 0.1461, 0.8109], ["O", 0.5933, 0.728, 0.8186], ["O", 0.3623, 0.9913, 0.5844], ["O", 0.0196, 0.8736, 0.8961], ["Ca", 0.4997, 0.5936, 0.4922], ["Ca", 0.2455, 0.8798, 0.8888], ["Ca", 0.5342, 0.3482, 0.6676], ["Ca", 0.5029, 0.9942, 0.9438], ["O", 0.3734, 0.3732, 0.986], ["O", 0.1867, 0.5104, 0.796], ["O", 0.6548, 0.0616, 0.5597], ["O", 0.2987, 0.2675, 0.4279], ["O", 0.4594, 0.3992, 0.7819], ["Ca", 0.0914, 0.1482, 0.8373], ["O", 0.2122, 0.5316, 0.9646], ["Ca", 0.0031, 0.7087, 0.5611], ["O", 0.4705, 0.4661, 0.4317], ["O", 0.5575, 0.7795, 0.5151], ["Sc", 0.9804, 0.8805, 0.8388], ["Ca", 0.748, 0.9952, 0.4288], ["O", 0.6153, 0.2133, 0.7108], ["Ca", 0.4323, 0.1335, 0.719], ["O", 0.4982, 0.2142, 0.4996], ["O", 0.4916, 0.2266, 0.6168], ["Ca", 0.2069, 0.004, 0.7728], ["Ca", 0.9286, 0.8363, 0.7308], ["Ca", 0.9724, 0.9861, 0.4943], ["O", 0.3034, 0.1505, 0.8461], ["O", 0.6898, 0.382, 0.5645], ["O", 0.8124, 0.2867, 0.9007], ["O", 0.6715, 0.5056, 0.6552], ["O", 0.7833, 0.4698, 0.963], ["O", 0.7868, 0.7005, 0.8869], ["Ca", 0.7949, 0.2716, 0.8377], ["Ca", 0.4661, 0.0393, 0.8292], ["O", 0.0028, 0.7063, 0.9601], ["Ca", 0.2622, 0.2036, 0.4974], ["O", 0.7266, 0.2181, 0.431], ["O", 0.7622, 0.9951, 0.4897], ["O", 0.8227, 0.5276, 0.4912], ["O", 0.5275, 0.21, 0.9596], ["Ca", 0.7584, 0.8859, 0.5832], ["O", 0.5344, 0.56, 0.8902], ["O", 0.7237, 0.4652, 0.828], ["Sc", 0.3235, 0.1608, 0.6019], ["O", 0.1706, 0.0146, 0.5097], ["O", 0.2572, 0.4038, 0.8773], ["O", 0.6249, 0.6271, 0.9884], ["O", 0.0073, 0.5137, 0.9052], ["O", 0.6194, 0.6241, 0.4017], ["O", 0.3742, 0.8727, 0.4016], ["O", 0.0837, 0.1709, 0.901], ["Ca", 0.7248, 0.1954, 0.5108], ["O", 0.3474, 0.3425, 0.6956], ["O", 0.4521, 0.5391, 0.5562], ["O", 0.4452, 0.6777, 0.7219], ["Sc", 0.8423, 0.469, 0.5435], ["O", 0.8538, 0.2433, 0.775], ["O", 0.7418, 0.0173, 0.6339], ["O", 0.122, 0.128, 0.9879], ["O", 0.164, 0.153, 0.6305], ["Ca", 0.6058, 0.7008, 0.676], ["Ca", 0.0214, 0.3877, 0.7776], ["Ca", 0.1807, 0.7226, 0.8012], ["O", 0.5355, 0.0334, 0.4276], ["Ca", 0.9854, 0.7337, 0.4344], ["Ca", 0.7932, 0.0431, 0.792], ["Ca", 0.0454, 0.287, 0.5713], ["O", 0.1922, 0.7376, 0.4263], ["O", 0.152, 0.9213, 0.8271], ["Ca", 0.632, 0.5759, 0.592], ["Ca", 0.952, 0.0535, 0.6377], ["Sc", 0.9615, 0.6998, 0.9013], ["O", 0.4711, 0.972, 0.6826], ["Ca", 0.7414, 0.2585, 0.9589], ["Ca", 0.4209, 0.7519, 0.5658], ["O", 0.4819, 0.7875, 0.9557], ["O", 0.1228, 0.1259, 0.4017], ["O", 0.2422, 0.6723, 0.8698], ["O", 0.9064, 0.2583, 0.6233], ["Ca", 0.2307, 0.5108, 0.5392], ["O", 0.5722, 0.7709, 0.6138], ["Ca", 0.0064, 0.5051, 0.97], ["O", 0.3069, 0.6137, 0.489], ["O", 0.9032, 0.2858, 0.5239], ["Ca", 0.3457, 0.556, 0.9131]]}, "definitions": "The barrier for holes is the channel's valence edge less the insulator's, and that for electrons is the insulator's conduction edge less the channel's. By our own rule, the glass's valence edge passes over one filled level for every 20 anions, which in oxides usually puts it 0.2 to 0.7 eV under the highest, and with nitrogen can put it further. Its conduction edge passes over up to as many empty levels that are spread over fewer than ten atoms.", "run_times": ["r²SCAN and HSE06 on the channel's crystal in our DFT code (8 atoms): 26 s on 16 vCPUs (Intel Xeon).", "melt, quench and vibrations of the glass with PET-MAD, 6 runs (115 atoms): 2,684 to 2,909 s each on 4 vCPUs (AMD EPYC).", "r²SCAN relaxation of the glass in our DFT code, 6 runs (115 atoms): 146 to 559 s each on 16 vCPUs (AMD EPYC, Intel Xeon).", "levels of the glass in our DFT code, once with HSE06 and twice with dielectric-dependent PBE0, 6 runs (115 atoms): 338 to 557 s each on 16 vCPUs (AMD EPYC, Intel Xeon).", "melt and quench of the insulator on the channel with PET-MAD, 10 runs (227 atoms): 669 to 2,847 s each on 16 vCPUs (AMD EPYC, Intel Xeon).", "r²SCAN relaxation of the stack in our DFT code, 10 runs (227 atoms): 162 to 442 s each on 16 vCPUs (AMD EPYC, Intel Xeon)."]}